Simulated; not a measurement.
{"formula": "Rb4SnO4", "space_group": "P-1", "property": "refractive index and optical absorption", "method": {"name": "r²SCAN by independent particles, moved to HSE06's gap, without excitons, local fields, phonons or spin–orbit coupling", "program": "dft", "known_error": "In our tests on 54 crystals with direct gaps over 1.2 eV, it missed the refractive index measured below the gap by 3% on average, while Abbe numbers were about a quarter too high, and absorption near the edge was often only half the measured."}, "notes": ["The onsets share the error of HSE06's gap. In our tests on 31 oxides and halides of Zn, Cd, Ga, In, Ge, Sn or Sb, HSE06's gap was nearly always narrower than the measured one, by 0.55 eV on average.", "The remaining notes are on the crystal's structure and ground state.", "The gap in r²SCAN is typically 20 to 30% too narrow, by our tests."], "values": {"refractive_index_at_long_wavelengths": 1.68, "electronic_permittivity": 2.83, "refractive_index_at_589_nm": 1.71, "refractive_index_at_589_nm_by_polarisation": {"at 35° from c": 1.7, "at 14° from b": 1.71, "at 39° from a": 1.73}, "birefringence_at_long_wavelengths": 0.021, "birefringence_at_589_nm": 0.022, "abbe_number": 28, "onset_of_direct_absorption_at_1_per_μm_eV": 4.07, "onset_above_band_gap_eV": 0.27, "onset_of_direct_absorption_at_10_per_μm_eV": 4.65, "direct_absorption_at_589_nm_per_μm": 0, "efficiency_of_an_ideal_solar_cell_0.5_μm_thick_by_direct_absorption_percent": 0.0}, "structure": {"cell": {"a": 6.787, "b": 6.816, "c": 10.127, "alpha": 71.57, "beta": 79.09, "gamma": 66.5}, "sites": [["Rb", "2i", 0.2139, 0.4658, 0.1217], ["Rb", "2i", 0.2371, 0.2633, 0.5318], ["Rb", "2i", 0.2572, 0.9114, 0.3374], ["Rb", "2i", 0.278, 0.0065, 0.9426], ["Sn", "2i", 0.2747, 0.6564, 0.7475], ["O", "2i", 0.039, 0.7999, 0.8745], ["O", "2i", 0.1266, 0.6632, 0.5957], ["O", "2i", 0.4497, 0.3529, 0.8505], ["O", "2i", 0.4613, 0.8348, 0.6881]], "relaxed_in": "r²SCAN", "starting_structure": "a measured one from the Crystallography Open Database"}, "ground_state": {"method": "r²SCAN", "program": "dft", "energy_above_hull_meV_per_atom": 0, "magnetic_order": "none"}, "notes_on_the_results": {"notes": ["Every transition is moved up by 0.97 eV, which makes the least direct gap 3.86 eV, as in HSE06. The band gap in HSE06 is 3.80 eV, and without phonons nothing is absorbed between the two.", "The transition across r²SCAN's least direct gap, at Γ, is forbidden or nearly so: its Kane energy 2|p|²/m is under 0.01 eV. The first transition at that point whose mean Kane energy is 1 eV or more lies 0.30 eV higher.", "Some polarisation reaches 1 per μm at 3.99 eV, and at 4.15 eV all of them do, a spread of 0.16 eV. The first polarisation lies at 31° from c and the last at 24° from a, 78° apart.", "Up to 11 eV, the mean ε₂, smoothed, has peaks of 1.7 at 5.9 eV and 2.2 at 8.1 eV."]}, "run_times": {"this_property": ["HSE06 single point with band energies (18 atoms, 24 k-points, bands at 4 k-points): 30 s on 16 vCPUs (AMD EPYC).", "r²SCAN single point with independent-particle optics, 2 runs (18 atoms, 48 k-points): 13 s (1 k-point for the optics, 35 empty bands) and 2.5 min (76 empty bands) on 16 vCPUs (AMD EPYC).", "Together these used 51 vCPU-minutes."]}}